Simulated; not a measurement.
{"formula": "Sn2OF2", "space_group": "P2_1/m", "property": "effective masses", "method": {"name": "r²SCAN+rVV10 without spin–orbit coupling or phonons, as the bare bands' conductivity masses, averaged over each edge's carriers at 300 K", "program": "The DFT code and BoltzTraP2 26.3.1", "known_error": "In our tests against HSE06 with spin–orbit coupling, r²SCAN's mean masses were 8% off for the electrons of 12 semiconductors and 13% off for the holes of nine, which were mostly too light."}, "notes": ["A carrier's mass is the harmonic mean over directions.", "The distance to the next band is the least at one k-point, among the states within 0.1 eV of the edge.", "Coordinates of k are in the reciprocal axes of the conventional cell.", "The remaining notes are on the crystal's structure and ground state.", "The gap in r²SCAN+rVV10 is typically 20 to 30% too narrow, by our tests."], "caution": "The crystal's structure or ground state is in some doubt; see the notes after the results.", "structure": {"cell": {"a": 4.896, "b": 4.091, "c": 8.774, "beta": 96.66}, "sites": [["Sn", "2e", 0.1762, 0.25, 0.1731], ["Sn", "2e", 0.2509, 0.25, 0.5917], ["O", "2e", 0.9555, 0.25, 0.3955], ["F", "2e", 0.8081, 0.25, 0.0396], ["F", "2e", 1.0003, 0.25, 0.7775]], "relaxed_in": "r²SCAN+rVV10", "starting_structure": "a calculated one from the Alexandria database"}, "values": {"electron_mass_mₑ": 0.71, "electron_masses_by_direction_mₑ": {"along b": 0.52, "normal to the bc plane": 0.62, "along c": 1.4}, "electron_density_of_states_mass_mₑ": 1.2, "effective_density_of_conduction_states_at_300_K_per_cm3": 3.3e+19, "conduction_bottom_at": "zone-boundary point k = (0, 0.5, 0)", "distance_to_the_next_conduction_band_eV": 0.0, "hole_mass_mₑ": 1.1, "hole_masses_by_direction_mₑ": {"at 21° from the normal to the bc plane": 0.81, "along b": 0.97, "at 7° from [10−1]": 1.9}, "hole_density_of_states_mass_mₑ": 1.1, "effective_density_of_valence_states_at_300_K_per_cm3": 2.9e+19, "valence_top_at": "Γ", "distance_to_the_next_valence_band_eV": 1.38}, "ground_state": {"method": "r²SCAN+rVV10", "program": "dft", "energy_above_hull_meV_per_atom": 65, "magnetic_order": "none"}, "notes_on_the_results": {"notes": ["Two bands meet at the conduction bottom, to within 5 meV.", "The remaining notes are on the crystal's structure and ground state.", "Another structure of this formula, a measured one (COD 2106752) in space group C2/m, lies 50 meV per atom below the crystal."]}, "run_times": {"this_property": ["r²SCAN+rVV10 single point with band energies, 5 runs (10 atoms, 60 k-points): from 7 s (bands at 95 k-points) to 17 s (bands at 257 k-points) on 16 vCPUs, summing to 52 s.", "r²SCAN+rVV10 single point with band energies (10 atoms, 60 k-points, bands at 1 k-point): 5 s on 4 vCPUs (AMD EPYC).", "BoltzTraP2, band interpolation and Boltzmann transport (10 atoms, 3 bands, 593 irreducible k-points): 7 s on 4 vCPUs (AMD EPYC).", "Together these used 15 vCPU-minutes."]}}